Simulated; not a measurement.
{"formula": "BaPd4F12", "space_group": "Im-3m", "property": "a calculation that gave no result", "of": {"calculation": "magnetocrystalline anisotropy", "settings": {"functional": "r2SCAN", "self-consistent": false}}, "method": {"name": "magnetocrystalline anisotropy, for the crystal as relaxed in r²SCAN", "program": "dft"}, "notes": ["The remaining notes are on the crystal's structure and ground state.", "Without a U, r²SCAN can turn an insulating oxide or halide with moments into a metal.", "r²SCAN can give a metal moments that are too large, or that the real one lacks, and can choose the wrong order."], "caution": "The crystal's structure or ground state is in some doubt; see the notes after the results.", "structure": {"cell": {"a": 8.28}, "sites": [["Ba", "2a", 0, 0, 0], ["Pd", "8c", 0.25, 0.25, 0.25], ["F", "24h", 0, 0.2372, 0.2372]], "relaxed_in": "r²SCAN", "starting_structure": "a calculated one from the Open Quantum Materials Database"}, "ground_state": {"method": "r²SCAN", "program": "dft", "energy_above_hull_meV_per_atom": 75, "magnetic_order": "antiferromagnetic"}, "notes_on_the_results": {"notes": ["The anisotropy is not settled, since the spins' response to spin–orbit coupling could not be solved.", "The remaining notes are on the crystal's structure and ground state.", "In its magnetic order, a distortion strains the crystal by up to 1.8% and shifts atoms by up to 0.02 Å, which is averaged out in the structure that is given."]}, "run_times": {"this_calculation": ["r²SCAN single point with force-theorem magnetic anisotropy, stopped by an error (17 atoms, 192 k-points, spin-polarised): 75 s on 16 vCPUs (AMD EPYC)."]}}